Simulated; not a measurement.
{"formula": "LaYCo2Si4", "space_group": "Pm", "property": "plasma frequency and Fermi velocity", "method": {"name": "r²SCAN", "program": "The DFT code and BoltzTraP2 26.3.1", "known_error": "In our tests on 28 metals, its plasma frequencies missed the measured ones by 13% in the median and were mostly too high, most of all in the magnets Fe and FeSn, at 1.7 and 2.6 times the measured."}, "notes": ["BoltzTraP2 interpolated the bands from 1121 irreducible k-points. The sums over the Fermi surface are at 300 K, without spin–orbit coupling. The plasma frequency is Drude's, unscreened. All electrons are taken to have one mean free path λ, which isn't calculated. Correlations that make electrons heavier are left out.", "These are the figures of the magnetic order that is given, and can change much with that order.", "The remaining notes are on the crystal's structure and ground state.", "r²SCAN puts the magnetic metals Cr, Fe and Co too low in energy beside many of their compounds, so one that has been made can seem unstable, most of all where that element is among its competing phases.", "r²SCAN can give a metal moments that are too large, or that the real one lacks, and can choose the wrong order."], "structure": {"cell": {"a": 4.285, "b": 4.023, "c": 8.127, "beta": 103.68}, "sites": [["La", "1a", 0, 0, 0], ["Y", "1b", 0.2112, 0.5, 0.4141], ["Co", "1a", 0.724, 0, 0.5858], ["Co", "1b", 0.4747, 0.5, 0.8171], ["Si", "1a", 0.2811, 0, 0.6947], ["Si", "1a", 0.6511, 0, 0.3022], ["Si", "1b", 0.5626, 0.5, 0.1177], ["Si", "1b", 0.9185, 0.5, 0.704]], "relaxed_in": "r²SCAN", "starting_structure": "a calculated one from the Open Quantum Materials Database"}, "values": {"plasma_frequency_eV": 3.35, "rms_fermi_velocity_1e5_m_per_s": 4.34, "resistivity_times_mean_free_path_1e-16_ohm_m2": 19.9, "lowest_plasma_frequency_eV": 2.57, "highest_plasma_frequency_eV": 4.05, "resistivity_times_mean_free_path_along_best_axis_1e-16_ohm_m2": 14.0, "resistivity_times_mean_free_path_along_worst_axis_1e-16_ohm_m2": 32.8, "spin_polarisation_of_current_percent": 26}, "ground_state": {"method": "r²SCAN", "program": "dft", "energy_above_hull_meV_per_atom": 30, "magnetic_order": "ferromagnetic"}, "notes_on_the_results": {"notes": ["The plasma frequency is 4.05 eV along b, 3.28 at 3° from a and 2.57 at 3° from the normal to the ab plane, with a root mean square of 3.35.", "The resistivity times λ is 14.0 × 10⁻¹⁶ Ω m² along b, 20.5 along a and 32.8 normal to the ab plane, with a harmonic mean of 19.9.", "The mean plasma frequency is 2.66 eV for the majority spin and 2.04 eV for the minority spin, which add in squares. In these sums the two spins have 0.25 and 0.14 states per eV and atom, with root-mean-square velocities of 4.30 and 4.39 × 10⁵ m/s. With one relaxation time, the current's spin polarisation is 26%, in favour of the majority spin."]}, "run_times": {"this_property": ["r²SCAN single point with band energies, 6 runs (8 atoms, 672 k-points, spin-polarised): from 27 s (bands at 560 k-points) to 81 s (bands at 320 k-points) on 16 vCPUs, summing to 5.2 min.", "BoltzTraP2, band interpolation and Boltzmann transport, 3 runs (8 atoms): from 4 s (10 bands, 158 irreducible k-points) to 7 s (9 bands, 1,121 irreducible k-points) on 4 vCPUs (AMD EPYC), summing to 15 s.", "Together these used 85 vCPU-minutes."]}}